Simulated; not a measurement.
{"formula": "Cu2HgIn2S5", "space_group": "Cm", "property": "point defect", "of": {"defect": "Li on Hg's site"}, "method": {"name": "r²SCAN supercell at one k-point, searched from several starting structures in PBEsol, corrected for its size, and set against HSE06's band edges", "program": "VASP 6.6.1, with our DFT code for the band edges and the permittivity, and pydefect 0.10.1 for the correction", "known_error": "Twenty-four acceptors' levels were 0.26 eV from measured ones on average, and mostly too deep; formation energies were 0.5 eV off for Schottky and Frenkel pairs, nearly all in halides, and a like calculation of neutral oxygen vacancies was 0.8 eV off; those tests had no host whose gap r²SCAN closes."}, "notes": ["Charges from +1 to −1 were calculated, in a supercell of 50 atoms whose images lie 9.7 Å apart. There, at one mean-value k-point, away from Γ, VASP relaxed eight defect structures with PBEsol, and then, with r²SCAN, the best at each charge that the defect held. A relaxation stops, often at its first step in the second functional, once it is predicted to gain under 4 meV more in the first or 8 meV in the second, and that gain is counted. One that runs out of steps may have up to 50 meV left. The size correction (after Kumagai and Oba) uses a static permittivity of 13.9 to 15.8 by axis, from our DFT code's perturbation theory with r²SCAN. That functional gives this crystal next to no gap, so the permittivity is a rough one, from a coarse k-mesh that avoids the points of high symmetry.", "The remaining notes are on the crystal's structure and ground state.", "r²SCAN puts Cu's and Ag's filled d levels too high, so such a compound's gap is typically 0.6 to 1.1 eV too narrow, and can close."], "caution": "Some of these results are doubtful; see the notes after them.", "structure": {"cell": {"a": 20.693, "b": 3.966, "c": 5.594, "beta": 105.4}, "sites": [["Cu", "2a", 0, 0, 0], ["Cu", "2a", 0.1904, 0, 0.1943], ["Hg", "2a", 0.4031, 0, 0.4162], ["In", "2a", 0.5949, 0, 0.6054], ["In", "2a", 0.7924, 0, 0.8068], ["S", "2a", 0.0946, 0, 0.3321], ["S", "2a", 0.2857, 0, 0.526], ["S", "2a", 0.4997, 0, 0.7936], ["S", "2a", 0.6939, 0, 0.9818], ["S", "2a", 0.9012, 0, 0.1216]], "relaxed_in": "r²SCAN", "starting_structure": "a calculated one, made by putting other elements into a structure from the Materials Project or the Crystallography Open Database and relaxing it with the learned potential PET-OMat"}, "values": {"host_band_gap_eV": 0.74, "stable_charges": [0, -1], "transition_levels": [{"charges": "0/-1", "above_valence_band_eV": 0.41, "below_conduction_band_eV": 0.33}], "formation_energy_with_fermi_level_at_valence_band_top_eV": {"0": 0.18, "-1": 0.6}, "formation_energy_with_fermi_level_in_mid_gap_eV": 0.18, "growth_for_these_energies": {"favours_the_defect": "most", "chemical_potentials_from_elements_at_0_K_eV": {"Li": -2.43, "Hg": -0.29}, "in_equilibrium_with": ["the phases into which the crystal would decompose, in its place", "solid HgS from the Materials Project", "solid CuInS₂ from the Materials Project", "solid Cu₂InS₃ from Alexandria", "solid LiInS₂ from the Materials Project"]}, "unpaired_electrons": {"0": 1, "-1": 0}}, "ground_state": {"method": "r²SCAN", "program": "our DFT code", "energy_above_hull_meV_per_atom": 13, "magnetic_order": "none"}, "notes_on_the_results": {"notes": ["Aligned by the mean electrostatic potential, HSE06's valence-band top lies 0.61 eV below r²SCAN's, and its conduction-band bottom 0.13 eV above r²SCAN's, whose gap is 0.00 eV with the supercell's settings. Since its bands meet or nearly do, r²SCAN's edges needn't be the same states as HSE06's, so whatever rests on them is rough. Spin–orbit coupling is left out, and may narrow that gap by up to a few tenths of an eV. Unless it is said below, a deep level stays put while those edges move, so its depth changes by that edge's shift.", "At a charge of −1, it has 4 S at 2.40 to 2.53 Å, where Hg had 4 S at 2.49 to 2.66 Å. At a charge of 0, with one unpaired electron and 67% of the atoms' spin on five Cu, it has 4 S at 2.42 to 2.50 Å, where Hg had 4 S at 2.49 to 2.66 Å.", "These energies put the crystal 13 meV per atom above its competing phases of other formulas, which is within the functional's error, so it is taken as level with them, which narrows the chemical potentials' range or fixes them.", "The following capture's numbers are only for information, and aren't settled, since its level may in truth be shallow. At a charge of −1 the defect can capture a hole from the valence-band top, which frees 0.41 eV. The atoms then move, by 1.3 amu^½ Å in mass-weighted distance, and give 0.08 eV to phonons, so the emission peaks at 0.34 eV. Of that relaxation, 0.05 eV is the correction for the cell's size, mostly for the ions' polarisation beyond it. The motion and its forces are only those within the cell. They relax too little within the cell for the phonons' energy to be told from noise, but by a classical estimate the band is 0.15 eV wide at half its height at 300 K. As it came, that energy is 25 meV, for a Huang–Rhys factor of 3.0, which is only for information. The two states' parabolas cross 0.38 eV up, which is the classical barrier to capture without light. Any error in HSE06's gap passes into these energies.", "With the Fermi level less than 0.15 eV below the conduction-band bottom its energy is below zero, so it would form until it had pushed the Fermi level back.", "The depth of the level (0/−1) is nearly all the valence-band top's move to HSE06's and the size correction, so it may in truth be shallow. Only the nearest neighbours are listed, so longer bonds may be left out."]}, "run_times": {"this_property": ["Our DFT code, r²SCAN single point (10 atoms, 40 k-points): 10 s on 4 vCPUs (AMD EPYC).", "Our DFT code, HSE06 single point with band energies, 2 runs (10 atoms, 100 k-points): 4.4 min (bands at 1 k-point) and 7.2 min (bands at 5 k-points) on 16 vCPUs (AMD EPYC).", "Our DFT code, HSE06 single point (10 atoms, 100 k-points): 3.1 min on 16 vCPUs (AMD EPYC).", "Our DFT code, r²SCAN single point with band energies (10 atoms, 100 k-points, bands at 4 k-points): 22 s on 4 vCPUs (AMD EPYC).", "Our DFT code, r²SCAN DFPT permittivity and Born charges with their ground state (10 atoms, 48 k-points): 2.5 min on 16 vCPUs (AMD EPYC).", "Our DFT code, r²SCAN DFPT Γ-point phonons with their ground state (10 atoms, 48 k-points): 17 min on 16 vCPUs (AMD EPYC).", "pydefect, finite-size charge corrections, 8 runs: 2 to 3 s each on 4 vCPUs, summing to 20 s.", "Its runs, timed or not, include those on the perfect crystal, and any on an element, but not those behind its hull of competing phases."]}}